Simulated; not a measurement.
{"what": "Decomposition of Al(N(CH3)2)2(iPr-amd) in the gas", "formula": "AlC12H29N4", "abbreviations": {"iPr-amd": "N,N'-diisopropylacetamidinate, C8H17N2"}, "about": "The first step by which one uncharged molecule falls into two, in the gas, which competes with atomic layer deposition. Routes of several steps, chains of radicals, reactions between molecules and those on surfaces weren't searched, and any of them can be far faster. The molecule is a precursor, a co-reactant or a possible by-product of a cycle that deposits a conductor, and may never have been made. Formulas show which atoms are joined, and no multiple bonds.", "method": {"program": "The DFT code, in Gaussian basis sets, with all electrons and scalar relativity (X2C), but for the values that are marked as in plane waves.", "search": "The learned potential OrbMol-v2 searched each species' shapes, conformers and spins. It also ranked the breaking of every bond outside a ring, and the usual eliminations, in which an atom or group moves through a ring of up to six to another that then leaves. It sought the saddles of up to six with low products. DFT followed the loss of each ligand from a metal, and what the potential found likeliest of the rest. Retro-ene steps, those that break two bonds of a ring, and most within one alkyl group weren't searched.", "structures": "The lowest few forms of each low spin, and the saddles, were relaxed in PBE0-D3(BJ), which also gave the harmonic vibrations. That used x2c-TZVPPall on C and H, and the energies' basis on other atoms.", "energies": "Single points on those structures, each with a search for lower electronic states, in x2c-TZVPPall (quadruple zeta from K on) with added diffuse functions, and with no counterpoise correction. Open shells are unrestricted, and so is a singlet where that lowers it. Each species has the spin that is lowest in ωB97M-V, which is the main method, and a saddle has the molecule's. ωB97M(2) is a double hybrid, which can fail badly for a partly filled d shell.", "CCSD(T)": "On restricted Hartree–Fock orbitals, in x2c-TZVPPall, plus MP2's change on going to x2c-QZVPPall with added diffuse functions. Hf to Hg instead have cc-pwCVTZ-PP and cc-pwCVQZ-PP, with core potentials. The valence is correlated, with any shells just under it. It isn't extrapolated to a complete basis.", "plane_waves": "Four functionals that are used on metals' surfaces are shown for comparison, and enter no rate. They are PAW single points on the same structures and spins, with 10 Å or more between periodic images, and cutoffs centred on 510 or 570 eV. RPBE has no dispersion, and optB88-vdW is close kin to rev-vdW-DF2, so their agreement shows little.", "thermal_terms": "An ideal gas of rigid rotors with unscaled harmonic vibrations, in one conformer. The entropy of modes under about 100 cm⁻¹ is damped by Grimme's formula. All the methods share these terms, and the spin–orbit shift.", "charges_and_bond_orders": "Intrinsic charges come from the DFT code's own form of intrinsic atomic orbitals, and bond orders are Wiberg–Mayer indices in similar orbitals.", "rates": "A channel with a saddle has transition-state theory's rate, with no tunnelling. One without is a rough ceiling, as no path was calculated: the equilibrium constant, times the rate at which its products would rejoin at every collision of hard spheres 5 Å across. That ceiling and kT/h cap every channel. A barrier to rejoining, a change of spin or the need to line up can make the real rate lower by powers of ten. Each is then slowed to 100 Pa of N2 by Lindemann and Hinshelwood's formula, with strong collisions and harmonic states. They're forward rates alone, and an error of 10 kJ/mol changes one 8-fold at 300 °C. The shared entropies' error can be tenfold too, and isn't in the spread."}, "check_against_measurements": "A check on 9 measured activation energies (of β-hydride elimination from alkyls of B, Al and Ga, and of the decay of SiH4, Si2H6 and GeH4) missed its marks, as only 5 gave a saddle in PBE0. With ωB97M-V added for such saddles, 9 of the same cases give one, and ωB97M-V is off by a mean of 10 kJ/mol (6.3%), and most on Si2H6, whose saddle lies under its products. Its changes between like molecules are 83% off, and too few are clear for a verdict. On 36 measured main-group bond enthalpies (nearly all to H, halogens or alkyls, and none of them to Ga or In), ωB97M-V is off by a mean of 10 kJ/mol (3.1%), and passes the marks that were set beforehand. Those had too few cases like this molecule's fastest channel to check it. Against 5 measured rates of silanes' and aluminium alkyls' eliminations at high pressure, the rates were off by a mean factor of 18.1 in ωB97M-V, 19.8 in PBE0-D3(BJ) and 86.0 in r²SCAN-D4. As free-energy barriers, in ωB97M-V, 8 differences between them of over 0.2 eV (0.68 on average) were 29% off, and 100% had the right sign. So ωB97M-V missed our pass mark (tenfold, with differences under 50% off and 85% right in sign). No transition metal's rate was checked, nor the slowing at low pressure.", "searched": {"starts_of_the_molecule": 44, "channels_ranked_by_the_learned_potential": 22, "saddles_sought": 6, "saddles_that_it_found": 6}, "channels": [{"reaction": "Al(N(CH3)2)2(iPr-amd) → Al(CH3CH(CH3)NC(CH2)NCH(CH3)CH3)(N(CH3)2) + HN(CH3)2", "how": "H moves from C to N through a ring of 6 atoms, and the bond between that N and Al breaks", "products_less_the_molecule": {"enthalpy_at_298_K_kJ_per_mol": {"ωB97M-V": 229.3, "PBE0-D3(BJ)": 229.6, "r²SCAN-D4": 233.1, "ωB97M(2)": 228.2, "CCSD(T)": 227.8}, "agreement": "They agree on its sign, and span 5 kJ/mol, or 2% of ωB97M-V's.", "the_same_in_plane_waves": {"rev-vdW-DF2": 220.4, "r²SCAN+rVV10": 234.6, "optB88-vdW": 230.0, "RPBE": 179.6}, "PBE0-D3(BJ)_entropy_at_298_K_and_1_bar_J_per_mol_K": 159}, "saddle": {"notes": "It's the lowest of 40 tries with the learned potential, refined in PBE0-D3(BJ). Only the potential's own saddle, which lies close by, was followed downhill to both sides. In ωB97M-V's enthalpy it lies below the separate products.", "over_the_molecule": {"enthalpy_at_298_K_kJ_per_mol": {"ωB97M-V": 171.4, "PBE0-D3(BJ)": 161.7, "r²SCAN-D4": 157.5, "ωB97M(2)": 170.8, "CCSD(T)": 170.6}, "agreement": "They agree on its sign, and span 14 kJ/mol, or 8% of ωB97M-V's.", "the_same_in_plane_waves": {"rev-vdW-DF2": 150.3, "r²SCAN+rVV10": 156.1, "optB88-vdW": 158.3, "RPBE": 174.4}, "PBE0-D3(BJ)_entropy_at_298_K_and_1_bar_J_per_mol_K": -41}, "in_PBE0-D3(BJ)": {"imaginary_wavenumber_cm⁻¹": 1428, "breaking": [{"bond": "C–H", "length_Å": 1.468, "PBE0_order": 0.43}, {"bond": "Al–N", "length_Å": 1.932, "PBE0_order": 0.57}], "forming": [{"bond": "N–H", "length_Å": 1.385, "PBE0_order": 0.39}], "atoms_Å": "Al 0.000 0.000 0.000; C 0.579 2.554 1.829; H 1.394 3.243 1.642; H -0.216 2.338 0.614; H -0.053 2.841 2.660; C 0.825 1.169 1.630; N -0.116 0.216 1.874; C -1.191 0.428 2.815; H -1.688 1.394 2.633; C -2.219 -0.674 2.625; H -3.059 -0.547 3.309; H -1.760 -1.647 2.815; H -2.609 -0.688 1.604; C -0.669 0.432 4.245; H -0.206 -0.530 4.473; H 0.083 1.210 4.388; H -1.480 0.606 4.956; N 1.634 0.702 0.640; C 2.695 1.507 0.080; H 2.325 2.510 -0.190; C 3.832 1.681 1.078; H 4.249 0.705 1.335; H 3.481 2.150 1.997; H 4.627 2.301 0.658; C 3.192 0.830 -1.185; H 2.389 0.705 -1.916; H 3.990 1.412 -1.651; H 3.580 -0.163 -0.949; C -2.232 1.862 -0.323; H -2.497 2.923 -0.233; H -2.590 1.354 0.573; H -2.778 1.457 -1.183; N -0.796 1.698 -0.468; C -0.332 2.395 -1.654; H -0.809 2.012 -2.565; H 0.746 2.287 -1.767; H -0.556 3.467 -1.590; C 0.148 -2.701 -0.759; H 0.781 -3.079 -1.575; H 0.755 -2.692 0.150; H -0.659 -3.434 -0.609; N -0.368 -1.386 -1.043; C -1.177 -1.350 -2.230; H -0.613 -1.660 -3.123; H -1.553 -0.341 -2.416; H -2.049 -2.017 -2.155"}}, "forward_rate_at_300_°C": {"log10_per_s_in_100_Pa_of_N2": {"ωB97M-V": -4.3, "PBE0-D3(BJ)": -3.4, "r²SCAN-D4": -3.1, "ωB97M(2)": -4.3, "CCSD(T)": -4.3}, "in_ωB97M-V": {"at_high_pressure": {"log10_per_s": -4.3, "Arrhenius_energy_kJ_per_mol": 182, "log10_of_the_prefactor_per_s": 12.2}, "log10_of_the_share_of_10_Pa_of_this_reactant_that_this_step_alone_would_split_at_equilibrium": -4.1}}}, {"reaction": "Al(N(CH3)2)2(iPr-amd) → Al(CH3CH(CH2)NC(CH3)NCH(CH3)CH3)(N(CH3)2) + HN(CH3)2", "how": "H moves from C to N through a ring of 6 atoms, and the bond between that N and Al breaks", "products_less_the_molecule": {"enthalpy_at_298_K_kJ_per_mol": {"ωB97M-V": 212.2, "PBE0-D3(BJ)": 210.2, "r²SCAN-D4": 212.8, "ωB97M(2)": 210.1, "CCSD(T)": 212.9}, "agreement": "They agree on its sign, and span 3 kJ/mol, or 1% of ωB97M-V's.", "the_same_in_plane_waves": {"rev-vdW-DF2": 201.3, "r²SCAN+rVV10": 213.3, "optB88-vdW": 211.7, "RPBE": 157.8}, "PBE0-D3(BJ)_entropy_at_298_K_and_1_bar_J_per_mol_K": 159}, "saddle": {"notes": "It's the lowest of 32 tries with the learned potential, refined in PBE0-D3(BJ). It was followed downhill to both sides in PBE0-D3(BJ).", "over_the_molecule": {"enthalpy_at_298_K_kJ_per_mol": {"ωB97M-V": 213.9, "PBE0-D3(BJ)": 203.5, "r²SCAN-D4": 203.5, "ωB97M(2)": 215.8, "CCSD(T)": 215.7}, "agreement": "They agree on its sign, and span 12 kJ/mol, or 6% of ωB97M-V's.", "the_same_in_plane_waves": {"rev-vdW-DF2": 196.0, "r²SCAN+rVV10": 202.8, "optB88-vdW": 202.8, "RPBE": 206.5}, "PBE0-D3(BJ)_entropy_at_298_K_and_1_bar_J_per_mol_K": -18}, "in_PBE0-D3(BJ)": {"imaginary_wavenumber_cm⁻¹": 849, "breaking": [{"bond": "C–H", "length_Å": 1.66, "PBE0_order": 0.28}, {"bond": "Al–N", "length_Å": 1.961, "PBE0_order": 0.45}], "forming": [{"bond": "N–H", "length_Å": 1.173, "PBE0_order": 0.53}], "atoms_Å": "Al 0.000 0.000 0.000; C 2.145 0.747 3.010; H 2.456 1.774 3.213; H 1.562 0.399 3.862; H 3.046 0.140 2.911; C 1.313 0.711 1.774; N -0.011 0.650 1.763; C -0.918 -0.127 2.615; H -0.341 -0.833 3.232; C -1.713 0.777 3.541; H -2.427 0.191 4.123; H -2.271 1.506 2.950; H -1.066 1.324 4.234; C -1.735 -0.907 1.577; H -0.714 -1.778 0.600; H -2.224 -1.784 2.016; H -2.542 -0.257 1.211; N 1.782 0.679 0.528; C 3.152 0.941 0.162; H 3.822 0.530 0.930; C 3.454 0.236 -1.149; H 2.795 0.606 -1.938; H 3.300 -0.840 -1.059; H 4.486 0.411 -1.457; C 3.422 2.437 0.054; H 3.203 2.945 0.995; H 4.466 2.629 -0.202; H 2.791 2.880 -0.719; C -2.003 0.202 -2.021; H -2.722 1.035 -2.064; H -2.446 -0.568 -1.384; H -1.930 -0.205 -3.043; N -0.727 0.622 -1.511; C -0.167 1.702 -2.276; H 0.030 1.412 -3.320; H 0.779 2.036 -1.843; H -0.837 2.575 -2.310; C 0.107 -2.650 -1.271; H -0.070 -3.717 -1.100; H -0.739 -2.238 -1.820; H 0.995 -2.547 -1.902; N 0.272 -1.942 -0.014; C 1.288 -2.533 0.837; H 1.111 -3.606 0.968; H 1.263 -2.066 1.822; H 2.292 -2.400 0.422"}}, "forward_rate_at_300_°C": {"log10_per_s_in_100_Pa_of_N2": {"ωB97M-V": -7.2, "PBE0-D3(BJ)": -6.2, "r²SCAN-D4": -6.2, "ωB97M(2)": -7.4, "CCSD(T)": -7.3}, "in_ωB97M-V": {"at_high_pressure": {"log10_per_s": -7.2, "Arrhenius_energy_kJ_per_mol": 222, "log10_of_the_prefactor_per_s": 13.0}, "log10_of_the_share_of_10_Pa_of_this_reactant_that_this_step_alone_would_split_at_equilibrium": -3.3}}}, {"reaction": "Al(N(CH3)2)2(iPr-amd) → AlH(N(CH3)2)(iPr-amd) + CH3NCH2", "how": "H moves from C to Al through a ring of 4 atoms, and the bond between that Al and N breaks", "products_less_the_molecule": {"enthalpy_at_298_K_kJ_per_mol": {"ωB97M-V": 167.2, "PBE0-D3(BJ)": 175.1, "r²SCAN-D4": 170.2, "ωB97M(2)": 164.6, "CCSD(T)": 163.4}, "agreement": "They agree on its sign, and span 12 kJ/mol, or 7% of ωB97M-V's.", "the_same_in_plane_waves": {"rev-vdW-DF2": 154.3, "r²SCAN+rVV10": 172.0, "optB88-vdW": 157.0, "RPBE": 111.4}, "PBE0-D3(BJ)_entropy_at_298_K_and_1_bar_J_per_mol_K": 177}, "saddle": {"notes": "It's the lowest of 40 tries with the learned potential, refined in PBE0-D3(BJ). Only the potential's own saddle, which lies close by, was followed downhill to both sides.", "over_the_molecule": {"enthalpy_at_298_K_kJ_per_mol": {"ωB97M-V": 216.9, "PBE0-D3(BJ)": 213.5, "r²SCAN-D4": 202.5, "ωB97M(2)": 219.8, "CCSD(T)": 218.5}, "agreement": "They agree on its sign, and span 17 kJ/mol, or 8% of ωB97M-V's.", "the_same_in_plane_waves": {"rev-vdW-DF2": 194.3, "r²SCAN+rVV10": 202.6, "optB88-vdW": 195.1, "RPBE": 203.0}, "PBE0-D3(BJ)_entropy_at_298_K_and_1_bar_J_per_mol_K": -17}, "in_PBE0-D3(BJ)": {"imaginary_wavenumber_cm⁻¹": 357, "breaking": [{"bond": "C–H", "length_Å": 1.8, "PBE0_order": 0.23}, {"bond": "Al–N", "length_Å": 2.171, "PBE0_order": 0.3}], "forming": [{"bond": "Al–H", "length_Å": 1.701, "PBE0_order": 0.52}], "atoms_Å": "Al 0.000 0.000 0.000; C 2.401 1.053 2.852; H 3.232 0.345 2.851; H 2.815 2.045 2.666; H 1.943 1.042 3.837; C 1.422 0.686 1.785; N 0.188 0.282 1.980; C -0.438 0.084 3.262; H -0.015 0.785 3.993; C -1.922 0.391 3.152; H -2.412 0.274 4.120; H -2.403 -0.285 2.443; H -2.082 1.411 2.799; C -0.203 -1.333 3.772; H -0.601 -2.058 3.059; H 0.864 -1.533 3.890; H -0.691 -1.489 4.736; N 1.710 0.716 0.482; C 2.991 1.103 -0.064; H 3.717 1.171 0.754; C 3.489 0.049 -1.041; H 2.789 -0.040 -1.872; H 3.574 -0.923 -0.552; H 4.468 0.323 -1.440; C 2.912 2.468 -0.736; H 2.547 3.226 -0.039; H 3.893 2.781 -1.099; H 2.233 2.422 -1.589; C -0.537 -0.204 -3.057; H -1.293 -0.842 -2.583; H 0.178 -0.853 -3.560; H -1.033 0.415 -3.813; N 0.149 0.615 -2.077; C -0.563 1.593 -1.595; H -0.072 2.337 -0.971; H -1.410 0.941 -0.146; H -1.522 1.900 -2.021; C 0.570 -2.582 -1.131; H 0.016 -3.009 -1.984; H 1.408 -2.014 -1.538; H 0.990 -3.435 -0.574; N -0.255 -1.757 -0.299; C -1.376 -2.479 0.227; H -2.031 -2.873 -0.570; H -1.995 -1.840 0.860; H -1.066 -3.346 0.833"}}, "forward_rate_at_300_°C": {"log10_per_s_in_100_Pa_of_N2": {"ωB97M-V": -7.4, "PBE0-D3(BJ)": -7.0, "r²SCAN-D4": -6.0, "ωB97M(2)": -7.6, "CCSD(T)": -7.5}, "in_ωB97M-V": {"at_high_pressure": {"log10_per_s": -7.4, "Arrhenius_energy_kJ_per_mol": 225, "log10_of_the_prefactor_per_s": 13.2}, "log10_of_the_share_of_10_Pa_of_this_reactant_that_this_step_alone_would_split_at_equilibrium": -0.9}}}, {"reaction": "Al(N(CH3)2)2(iPr-amd) → Al(CH3CH(CH3)NC(CH3)NCHCH3)(N(CH3)2)2 + CH3", "how": "a covalent bond breaks", "products_less_the_molecule": {"enthalpy_at_298_K_kJ_per_mol": {"ωB97M-V": 325.6, "PBE0-D3(BJ)": 307.8, "r²SCAN-D4": 281.6, "ωB97M(2)": 332.8}, "agreement": "They agree on its sign, and span 51 kJ/mol, or 16% of ωB97M-V's.", "the_same_in_plane_waves": {"rev-vdW-DF2": 301.3, "r²SCAN+rVV10": 284.0, "optB88-vdW": 296.4, "RPBE": 259.6}, "PBE0-D3(BJ)_entropy_at_298_K_and_1_bar_J_per_mol_K": 180}, "ceiling_on_the_forward_rate_at_300_°C": {"log10_per_s_in_100_Pa_of_N2": {"ωB97M-V": -10.1, "PBE0-D3(BJ)": -8.5, "r²SCAN-D4": -6.1, "ωB97M(2)": -10.8}, "in_ωB97M-V": {"at_high_pressure": {"log10_per_s": -10.1, "Arrhenius_energy_kJ_per_mol": 327, "log10_of_the_prefactor_per_s": 19.7}, "log10_of_the_share_of_10_Pa_of_this_reactant_that_this_step_alone_would_split_at_equilibrium": -8.0}}}, {"reaction": "Al(N(CH3)2)2(iPr-amd) → Al(N(CH3)2)(iPr-amd) + N(CH3)2", "how": "a ligand leaves the metal", "products_less_the_molecule": {"enthalpy_at_298_K_kJ_per_mol": {"ωB97M-V": 409.9, "PBE0-D3(BJ)": 375.2, "r²SCAN-D4": 363.8, "ωB97M(2)": 399.5}, "agreement": "They agree on its sign, and span 46 kJ/mol, or 11% of ωB97M-V's.", "the_same_in_plane_waves": {"rev-vdW-DF2": 369.5, "r²SCAN+rVV10": 364.4, "optB88-vdW": 374.5, "RPBE": 314.8}, "PBE0-D3(BJ)_entropy_at_298_K_and_1_bar_J_per_mol_K": 200}, "ceiling_on_the_forward_rate_at_300_°C": {"log10_per_s_in_100_Pa_of_N2": {"ωB97M-V": -17.0, "PBE0-D3(BJ)": -13.9, "r²SCAN-D4": -12.8, "ωB97M(2)": -16.1}, "in_ωB97M-V": {"at_high_pressure": {"log10_per_s": -17.0, "Arrhenius_energy_kJ_per_mol": 409, "log10_of_the_prefactor_per_s": 20.2}, "log10_of_the_share_of_10_Pa_of_this_reactant_that_this_step_alone_would_split_at_equilibrium": -11.4}}}, {"reaction": "Al(N(CH3)2)2(iPr-amd) → Al(N(CH3)2)2 + iPr-amd", "how": "a ligand leaves the metal", "products_less_the_molecule": {"enthalpy_at_298_K_kJ_per_mol": {"ωB97M-V": 513.1, "PBE0-D3(BJ)": 483.7, "r²SCAN-D4": 471.0, "ωB97M(2)": 501.6, "CCSD(T)": 498.6}, "agreement": "They agree on its sign, and span 42 kJ/mol, or 8% of ωB97M-V's.", "the_same_in_plane_waves": {"rev-vdW-DF2": 463.6, "r²SCAN+rVV10": 473.0, "optB88-vdW": 470.2, "RPBE": 394.3}, "PBE0-D3(BJ)_entropy_at_298_K_and_1_bar_J_per_mol_K": 211}, "ceiling_on_the_forward_rate_at_300_°C": {"log10_per_s_in_100_Pa_of_N2": {"ωB97M-V": -25.7, "PBE0-D3(BJ)": -23.0, "r²SCAN-D4": -21.8, "ωB97M(2)": -24.6, "CCSD(T)": -24.3}, "in_ωB97M-V": {"at_high_pressure": {"log10_per_s": -25.7, "Arrhenius_energy_kJ_per_mol": 517, "log10_of_the_prefactor_per_s": 21.4}, "log10_of_the_share_of_10_Pa_of_this_reactant_that_this_step_alone_would_split_at_equilibrium": -15.6}}}], "these_channels_together": {"conditions": "10 Pa of the vapour in 100 Pa of N2. In ωB97M-V at 300 °C the fastest is Al(N(CH3)2)2(iPr-amd) → Al(CH3CH(CH3)NC(CH2)NCH(CH3)CH3)(N(CH3)2) + HN(CH3)2, which has the rate of its saddle. It's for single molecules, with no oligomer counted.", "fastest_of_them_at_300_°C": "the same in every method", "log10_of_the_forward_rate_per_s": {"100 °C": {"ωB97M-V": -13.8, "PBE0-D3(BJ)": -13.8, "r²SCAN-D4": -14.3, "ωB97M(2)": -13.6, "CCSD(T)": -13.6}, "200 °C": {"ωB97M-V": -7.8, "PBE0-D3(BJ)": -7.0, "r²SCAN-D4": -7.3, "ωB97M(2)": -7.7, "CCSD(T)": -7.7}, "300 °C": {"ωB97M-V": -4.3, "PBE0-D3(BJ)": -3.4, "r²SCAN-D4": -3.1, "ωB97M(2)": -4.3, "CCSD(T)": -4.3}, "400 °C": {"ωB97M-V": -1.9, "PBE0-D3(BJ)": -1.1, "r²SCAN-D4": -0.8, "ωB97M(2)": -1.8, "CCSD(T)": -1.8}}, "spread_across_methods_in_powers_of_ten": {"100 °C": 0.7, "200 °C": 0.9, "300 °C": 1.3, "400 °C": 1.1}, "°C_at_which_the_forward_rate_reaches_0.01_per_s": {"ωB97M-V": 395, "PBE0-D3(BJ)": 360, "r²SCAN-D4": 340, "ωB97M(2)": 390, "CCSD(T)": 390}, "°C_at_which_Al(N(CH3)2)2(iPr-amd) → Al(CH3CH(CH3)NC(CH2)NCH(CH3)CH3)(N(CH3)2) + HN(CH3)2_alone_would_split_1%_of_10_Pa_of_its_reactant_at_equilibrium": {"ωB97M-V": 440, "PBE0-D3(BJ)": 440, "r²SCAN-D4": 450, "ωB97M(2)": 435, "CCSD(T)": 435}}, "species": [{"species": "Al(N(CH3)2)2(iPr-amd)", "spin_in_ωB97M-V": "singlet", "in_PBE0-D3(BJ)": {"ligands": [{"ligand": "iPr-amd", "count": 1, "distances_Å": {"Al–N": [1.936, 1.937]}, "summed_bond_order": 0.96, "intrinsic_charge_e": -0.28}, {"ligand": "N(CH3)2", "count": 2, "distances_Å": {"Al–N": [1.795]}, "summed_bond_order": 0.79, "intrinsic_charge_e": -0.44}], "centre's_charge_e": {"intrinsic": 1.16, "Bader": 2.48}, "dipole_moment_D": 4.09, "highest_filled_level_eV": -5.22, "orbital_gap_eV": 4.82, "zero_point_energy_kJ_per_mol": 1074.2, "entropy_at_298_K_J_per_mol_K": 669, "atoms_Å": "Al 0.000 0.000 0.000; C -3.305 1.661 1.044; H -3.321 1.789 2.128; H -4.147 1.020 0.779; H -3.444 2.632 0.576; C -2.025 1.022 0.623; N -1.151 1.542 -0.227; C -1.395 2.653 -1.114; H -1.917 3.452 -0.571; C -2.256 2.229 -2.298; H -2.426 3.065 -2.980; H -1.758 1.428 -2.849; H -3.227 1.855 -1.967; C -0.059 3.202 -1.580; H -0.200 4.054 -2.247; H 0.551 3.520 -0.734; H 0.495 2.432 -2.123; N -1.609 -0.157 1.065; C -2.159 -0.852 2.203; H -3.234 -0.644 2.273; C -1.977 -2.347 2.006; H -2.371 -2.902 2.860; H -2.487 -2.688 1.105; H -0.916 -2.587 1.903; C -1.490 -0.385 3.491; H -0.415 -0.576 3.441; H -1.628 0.688 3.642; H -1.897 -0.909 4.359; C 1.759 1.585 1.586; H 0.927 2.281 1.454; H 2.679 2.107 1.277; H 1.857 1.392 2.668; N 1.542 0.381 0.835; C 2.612 -0.562 1.010; H 2.409 -1.487 0.465; H 3.575 -0.169 0.649; H 2.759 -0.831 2.069; C -1.018 -1.948 -1.814; H -0.816 -3.031 -1.836; H -1.303 -1.660 -2.839; H -1.891 -1.792 -1.176; N 0.107 -1.199 -1.331; C 1.264 -1.363 -2.167; H 1.611 -2.409 -2.195; H 1.066 -1.070 -3.211; H 2.095 -0.751 -1.808"}}, {"species": "Al(N(CH3)2)(iPr-amd)", "spin_in_ωB97M-V": "doublet", "in_PBE0-D3(BJ)": {"ligands": [{"ligand": "iPr-amd", "count": 1, "distances_Å": {"Al–N": [1.944, 1.944]}, "summed_bond_order": 1.03, "intrinsic_charge_e": -0.29}, {"ligand": "N(CH3)2", "count": 1, "distances_Å": {"Al–N": [1.798]}, "summed_bond_order": 0.83, "intrinsic_charge_e": -0.43}], "centre's_charge_e": {"intrinsic": 0.72, "Bader": 1.71}, "atoms_Å": "Al 0.000 0.000 0.000; C 2.043 0.410 -3.241; H 2.993 -0.126 -3.198; H 2.244 1.454 -3.467; H 1.461 -0.023 -4.056; C 1.314 0.256 -1.948; N 0.968 1.245 -1.137; C 1.352 2.628 -1.269; H 1.306 2.927 -2.325; C 2.772 2.853 -0.765; H 3.490 2.250 -1.324; H 2.842 2.568 0.287; H 3.060 3.902 -0.860; C 0.360 3.484 -0.500; H 0.370 3.209 0.558; H 0.615 4.541 -0.581; H -0.653 3.339 -0.877; N 0.902 -0.908 -1.462; C 0.995 -2.174 -2.146; H 1.868 -2.159 -2.811; C 1.205 -3.273 -1.118; H 2.111 -3.094 -0.538; H 0.362 -3.301 -0.423; H 1.283 -4.249 -1.600; C -0.245 -2.441 -2.990; H -0.167 -3.397 -3.511; H -1.131 -2.466 -2.351; H -0.395 -1.656 -3.735; C 2.132 -0.402 1.815; H 2.406 -1.381 2.239; H 2.661 -0.300 0.863; H 2.533 0.364 2.498; N 0.713 -0.272 1.628; C -0.021 -0.407 2.854; H 0.261 0.360 3.593; H 0.147 -1.385 3.333; H -1.094 -0.310 2.673"}}, {"species": "N(CH3)2", "spin_in_ωB97M-V": "doublet", "in_PBE0-D3(BJ)": {"bond_lengths_Å": {"C–H": [1.09, 1.1], "C–N": [1.43]}, "atoms_Å": "C 0.000 0.000 0.000; H 0.303 0.885 -0.580; H 0.842 -0.690 0.051; H -0.813 -0.475 -0.570; N -0.434 0.366 1.310; C -1.540 1.269 1.267; H -2.394 0.826 0.733; H -1.858 1.538 2.274; H -1.280 2.189 0.720"}}, {"species": "Al(N(CH3)2)2", "spin_in_ωB97M-V": "doublet", "in_PBE0-D3(BJ)": {"ligands": [{"ligand": "N(CH3)2", "count": 2, "distances_Å": {"Al–N": [1.789]}, "summed_bond_order": 0.92, "intrinsic_charge_e": -0.38}], "centre's_charge_e": {"intrinsic": 0.76, "Bader": 1.62}, "atoms_Å": "Al 0.000 0.000 0.000; C -2.225 0.839 1.603; H -3.264 0.517 1.436; H -2.061 1.750 1.024; H -2.136 1.103 2.666; N -1.280 -0.186 1.235; C -1.411 -1.365 2.055; H -0.659 -2.112 1.786; H -1.284 -1.135 3.123; H -2.399 -1.833 1.939; C 0.889 1.719 -2.081; H 1.839 1.313 -1.725; H 0.797 1.467 -3.147; H 0.951 2.814 -2.011; N -0.213 1.198 -1.311; C -1.487 1.675 -1.792; H -1.624 1.444 -2.858; H -1.582 2.765 -1.682; H -2.311 1.211 -1.247"}}, {"species": "iPr-amd", "spin_in_ωB97M-V": "doublet", "in_PBE0-D3(BJ)": {"bond_lengths_Å": {"C–H": [1.09, 1.1], "C–C": [1.51, 1.52, 1.53], "C–N": [1.32, 1.33, 1.44]}, "atoms_Å": "C 0.000 0.000 0.000; H 1.055 0.086 0.268; H -0.540 -0.434 0.837; H -0.375 1.010 -0.178; C -0.184 -0.879 -1.209; N 0.316 -0.614 -2.399; C 1.020 0.620 -2.627; H 1.411 1.052 -1.697; C 0.039 1.618 -3.239; H 0.549 2.557 -3.464; H -0.374 1.214 -4.165; H -0.789 1.828 -2.560; C 2.184 0.353 -3.568; H 2.729 1.276 -3.774; H 1.819 -0.057 -4.511; H 2.878 -0.367 -3.132; N -0.921 -1.972 -1.010; C -1.148 -2.871 -2.114; H -0.371 -2.765 -2.876; C -1.168 -4.294 -1.579; H -1.952 -4.409 -0.828; H -1.352 -5.001 -2.390; H -0.214 -4.548 -1.114; C -2.487 -2.502 -2.749; H -3.285 -2.529 -2.004; H -2.443 -1.500 -3.177; H -2.729 -3.211 -3.543"}}, {"species": "Al(CH3CH(CH3)NC(CH3)NCHCH3)(N(CH3)2)2", "spin_in_ωB97M-V": "doublet", "in_PBE0-D3(BJ)": {"ligands": [{"ligand": "CH3CH(CH3)NC(CH3)NCHCH3", "count": 1, "distances_Å": {"Al–N": [1.924, 1.964]}, "summed_bond_order": 0.93, "intrinsic_charge_e": -0.31}, {"ligand": "N(CH3)2", "count": 2, "distances_Å": {"Al–N": [1.793]}, "summed_bond_order": 0.79, "intrinsic_charge_e": -0.44}], "centre's_charge_e": {"intrinsic": 1.17, "Bader": 2.47}, "atoms_Å": "Al 0.000 0.000 0.000; C -0.402 -3.580 -0.463; H 0.446 -3.390 0.204; H -0.663 -4.635 -0.386; H -0.042 -3.400 -1.484; C -1.560 -2.721 -0.120; H -2.557 -3.136 -0.027; N -1.375 -1.401 0.027; C -2.304 -0.478 0.313; C -3.743 -0.804 0.467; H -4.129 -1.253 -0.452; H -3.874 -1.543 1.263; H -4.336 0.075 0.705; N -1.727 0.719 0.448; C -2.440 1.970 0.528; H -3.283 1.868 1.224; C -1.505 3.033 1.078; H -1.134 2.758 2.066; H -0.644 3.155 0.417; H -2.015 3.994 1.153; C -2.984 2.376 -0.837; H -3.666 1.621 -1.232; H -3.522 3.325 -0.778; H -2.160 2.486 -1.546; C 1.736 1.114 -1.966; H 2.541 0.601 -2.517; H 1.417 1.962 -2.593; H 2.174 1.528 -1.055; N 0.646 0.230 -1.656; C 0.026 -0.296 -2.840; H -0.800 -0.965 -2.586; H -0.381 0.497 -3.488; H 0.737 -0.870 -3.456; C 0.841 0.368 2.702; H 1.396 1.231 3.103; H -0.225 0.591 2.795; H 1.058 -0.484 3.366; N 1.188 0.091 1.336; C 2.576 -0.254 1.191; H 3.241 0.570 1.494; H 2.809 -0.500 0.153; H 2.851 -1.125 1.807"}}, {"species": "CH3", "spin_in_ωB97M-V": "doublet", "in_PBE0-D3(BJ)": {"bond_lengths_Å": {"C–H": [1.08]}, "atoms_Å": "C 0.000 0.000 0.000; H 0.208 0.568 0.894; H -0.318 -1.029 0.076; H 0.110 0.460 -0.970"}}, {"species": "Al(CH3CH(CH3)NC(CH2)NCH(CH3)CH3)(N(CH3)2)", "spin_in_ωB97M-V": "singlet", "in_PBE0-D3(BJ)": {"ligands": [{"ligand": "CH3CH(CH3)NC(CH2)NCH(CH3)CH3", "count": 1, "distances_Å": {"Al–N": [1.787, 1.787]}, "summed_bond_order": 1.54, "intrinsic_charge_e": -0.85}, {"ligand": "N(CH3)2", "count": 1, "distances_Å": {"Al–N": [1.759]}, "summed_bond_order": 0.9, "intrinsic_charge_e": -0.36}], "centre's_charge_e": {"intrinsic": 1.22, "Bader": 2.42}, "atoms_Å": "Al 0.000 0.000 0.000; C -0.232 -2.936 -2.061; H -0.589 -3.871 -1.657; H 0.054 -2.908 -3.101; C -0.146 -1.839 -1.291; N -0.456 -1.726 0.078; C -1.033 -2.808 0.825; H -0.489 -3.729 0.572; C -0.850 -2.553 2.309; H -1.390 -1.649 2.607; H -1.245 -3.380 2.900; H 0.206 -2.425 2.557; C -2.506 -3.016 0.490; H -3.087 -2.147 0.810; H -2.904 -3.899 0.995; H -2.643 -3.139 -0.585; N 0.275 -0.553 -1.677; C 0.786 -0.275 -2.989; H 0.130 -0.762 -3.723; C 0.740 1.221 -3.244; H 1.395 1.744 -2.541; H -0.274 1.607 -3.130; H 1.088 1.455 -4.252; C 2.200 -0.812 -3.180; H 2.537 -0.676 -4.210; H 2.245 -1.874 -2.938; H 2.892 -0.282 -2.520; C -0.052 1.422 2.443; H 0.847 1.793 2.953; H -0.242 0.411 2.807; H -0.893 2.054 2.757; N 0.115 1.436 1.009; C 0.386 2.757 0.494; H -0.428 3.455 0.733; H 1.310 3.173 0.917; H 0.496 2.742 -0.592"}}, {"species": "HN(CH3)2", "spin_in_ωB97M-V": "singlet", "in_PBE0-D3(BJ)": {"bond_lengths_Å": {"C–H": [1.09, 1.1], "C–N": [1.45], "N–H": [1.01]}, "atoms_Å": "C 0.000 0.000 0.000; H -0.868 -0.658 0.091; H -0.229 0.743 -0.765; H 0.844 -0.614 -0.354; N 0.241 0.653 1.266; H 0.952 1.363 1.157; C 0.626 -0.271 2.308; H 1.496 -0.897 2.051; H -0.209 -0.944 2.522; H 0.853 0.274 3.225"}}, {"species": "Al(CH3CH(CH2)NC(CH3)NCH(CH3)CH3)(N(CH3)2)", "spin_in_ωB97M-V": "singlet", "in_PBE0-D3(BJ)": {"ligands": [{"ligand": "CH3CH(CH2)NC(CH3)NCH(CH3)CH3", "count": 1, "distances_Å": {"Al–C": [2.006], "Al–N": [1.934, 1.938]}, "summed_bond_order": 1.71, "intrinsic_charge_e": -0.71}, {"ligand": "N(CH3)2", "count": 1, "distances_Å": {"Al–N": [1.782]}, "summed_bond_order": 0.85, "intrinsic_charge_e": -0.41}], "centre's_charge_e": {"intrinsic": 1.12, "Bader": 2.4}, "atoms_Å": "Al 0.000 0.000 0.000; C 1.314 1.360 -0.669; H 1.511 2.176 0.031; H 1.187 1.797 -1.661; C 2.420 0.277 -0.631; H 3.309 0.613 -0.085; C 2.826 -0.206 -2.003; H 3.296 0.598 -2.572; H 1.946 -0.545 -2.557; H 3.521 -1.045 -1.934; N 1.741 -0.837 0.101; C 1.646 -0.705 1.431; C 2.825 -0.654 2.345; H 2.780 0.203 3.019; H 2.850 -1.556 2.961; H 3.744 -0.617 1.764; N 0.391 -0.536 1.821; C -0.056 -0.548 3.197; H 0.748 -0.175 3.843; C -0.400 -1.965 3.634; H -0.711 -1.983 4.680; H 0.458 -2.631 3.520; H -1.216 -2.361 3.026; C -1.249 0.380 3.333; H -0.984 1.401 3.051; H -2.062 0.050 2.682; H -1.616 0.392 4.360; C -2.226 0.366 -1.717; H -2.453 -0.305 -2.559; H -1.546 1.139 -2.085; H -3.169 0.861 -1.439; N -1.642 -0.337 -0.605; C -2.510 -1.360 -0.089; H -2.038 -1.885 0.745; H -2.759 -2.114 -0.850; H -3.463 -0.946 0.274"}}, {"species": "AlH(N(CH3)2)(iPr-amd)", "spin_in_ωB97M-V": "singlet", "in_PBE0-D3(BJ)": {"ligands": [{"ligand": "iPr-amd", "count": 1, "distances_Å": {"Al–N": [1.936, 1.937]}, "summed_bond_order": 0.99, "intrinsic_charge_e": -0.29}, {"ligand": "N(CH3)2", "count": 1, "distances_Å": {"Al–N": [1.792]}, "summed_bond_order": 0.81, "intrinsic_charge_e": -0.44}, {"ligand": "H", "count": 1, "distances_Å": {"Al–H": [1.59]}, "summed_bond_order": 0.89, "intrinsic_charge_e": -0.25}], "centre's_charge_e": {"intrinsic": 0.98, "Bader": 2.41}, "atoms_Å": "Al 0.000 0.000 0.000; C 2.977 -0.632 -2.351; H 2.726 -0.430 -3.390; H 3.816 0.000 -2.060; H 3.306 -1.670 -2.271; C 1.812 -0.402 -1.448; N 0.572 -0.155 -1.844; C 0.089 -0.190 -3.202; H 0.834 0.260 -3.872; C -0.167 -1.621 -3.658; H -0.907 -2.091 -3.006; H -0.542 -1.645 -4.683; H 0.746 -2.219 -3.614; C -1.177 0.644 -3.286; H -1.569 0.654 -4.304; H -0.987 1.672 -2.975; H -1.944 0.227 -2.629; N 1.884 -0.428 -0.125; C 3.099 -0.579 0.637; H 3.816 -1.177 0.061; C 2.784 -1.331 1.919; H 2.348 -2.306 1.700; H 3.684 -1.475 2.518; H 2.062 -0.769 2.518; C 3.734 0.774 0.937; H 3.042 1.391 1.515; H 4.655 0.656 1.513; H 3.972 1.313 0.018; C -0.831 -2.696 0.287; H -0.657 -3.309 1.186; H -1.685 -3.148 -0.242; H 0.047 -2.809 -0.356; N -1.055 -1.315 0.607; C -2.194 -1.124 1.460; H -2.331 -0.064 1.686; H -2.088 -1.656 2.419; H -3.126 -1.487 0.998; H -0.376 1.462 0.499"}}, {"species": "CH3NCH2", "spin_in_ωB97M-V": "singlet", "in_PBE0-D3(BJ)": {"bond_lengths_Å": {"C–H": [1.09, 1.1], "C–N": [1.26, 1.44]}, "atoms_Å": "C 0.000 0.000 0.000; H 0.490 0.944 -0.275; H -1.029 0.052 0.350; N 0.572 -1.117 -0.072; C 1.933 -1.149 -0.540; H 2.561 -1.608 0.227; H 1.991 -1.792 -1.421; H 2.336 -0.158 -0.790"}}], "relaxed_again_in_plane_waves": {"method": "From the same search, relaxed in rev-vdW-DF2 with the spin held, and with vibrations by finite differences. Its entropy is harmonic, at 1 bar, with softer modes raised to 50 cm⁻¹.", "species": [{"species": "Al(N(CH3)2)2(iPr-amd)", "in_rev-vdW-DF2": {"spin": "singlet", "entropy_at_298_K_J_per_mol_K": 704, "wavenumbers_cm⁻¹_(imaginary_as_negative)": "25 39 42 45 49 61 76 82 88 96 113 132 138 162 174 215 226 227 239 244 244 250 264 266 271 279 283 309 320 375 381 402 422 450 458 469 553 566 618 624 669 819 823 864 899 900 918 926 928 981 986 1005 1014 1058 1059 1059 1084 1084 1108 1113 1128 1129 1139 1153 1160 1165 1170 1241 1258 1263 1299 1301 1315 1324 1346 1347 1350 1368 1369 1391 1395 1412 1418 1418 1420 1423 1427 1427 1432 1432 1434 1436 1436 1445 1446 1451 1452 1456 1456 1471 1472 1475 1499 2818 2819 2824 2827 2838 2840 2847 2849 2879 2892 2934 2935 2942 2942 2960 2980 2982 2988 2992 3005 3005 3006 3006 3011 3012 3014 3023 3025 3056"}}]}, "run_times": ["search over shapes, conformers and spins, with the learned potential OrbMol-v2, 7 runs (27 to 46 atoms): 154 to 673 s each on 16 vCPUs (AMD EPYC).", "rev-vdW-DF2 relaxations and vibrations in plane waves, in the DFT code (46 atoms): 2,948 s on 16 vCPUs (AMD EPYC).", "single points in four functionals in plane waves, in the DFT code, 10 runs (36 to 46 atoms): 96 to 304 s each on 16 vCPUs (AMD EPYC).", "PBE0-D3(BJ) relaxations and vibrations, in the DFT code, 6 runs (36 to 46 atoms): 277 to 1,208 s each on 16 vCPUs (AMD EPYC).", "single points in four functionals, with PBE0's charges and bond orders, in the DFT code, 9 runs (36 to 46 atoms): 183 to 426 s each on 16 vCPUs (AMD EPYC).", "survey of the ways to fall apart, with the learned potential OrbMol-v2 (46 atoms): 232 s on 16 vCPUs (AMD EPYC).", "CCSD(T) in a triple-zeta basis, and MP2 in a quadruple-zeta one, in the DFT code, 8 runs (27 to 46 atoms): 62 to 223 s each on one H200.", "search over shapes, conformers and spins, with the learned potential OrbMol-v2, 5 runs (4 to 19 atoms): 13 to 83 s each on 4 vCPUs (AMD EPYC, Intel Xeon).", "PBE0-D3(BJ) relaxations and vibrations, in the DFT code, 4 runs (4 to 10 atoms): 8 to 37 s each on 4 vCPUs (AMD EPYC).", "single points in four functionals, with PBE0's charges and bond orders, in the DFT code, 4 runs (4 to 10 atoms): 8 to 22 s each on 4 vCPUs (AMD EPYC).", "CCSD(T) in a triple-zeta basis, and MP2 in a quadruple-zeta one, in the DFT code, 3 runs (8 to 10 atoms): 8 to 25 s each on 8 vCPUs (AMD EPYC).", "single points in four functionals in plane waves, in the DFT code, 6 runs (4 to 27 atoms): 61 to 266 s each on 8 vCPUs (AMD EPYC).", "PBE0-D3(BJ) relaxations and vibrations, in the DFT code, 2 runs (19 to 27 atoms): 130 to 187 s each on 8 vCPUs (AMD EPYC).", "single points in four functionals, with PBE0's charges and bond orders, in the DFT code, 2 runs (19 to 27 atoms): 67 to 127 s each on 8 vCPUs (AMD EPYC).", "CCSD(T) in a triple-zeta basis, and MP2 in a quadruple-zeta one, in the DFT code (19 atoms): 1,501 s on 16 vCPUs (AMD EPYC).", "CCSD(T) in a triple-zeta basis, and MP2 in a quadruple-zeta one, in the DFT code (4 atoms): 4 s on 4 vCPUs (AMD EPYC).", "search for a saddle point, with the learned potential OrbMol-v2, 6 runs (46 atoms): 1,819 to 2,649 s each on 16 vCPUs (AMD EPYC).", "PBE0-D3(BJ) saddle search and vibrations, in the DFT code, 3 runs (46 atoms): 424 to 2,217 s each on 16 vCPUs (AMD EPYC)."]}